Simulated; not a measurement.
{"material": "amorphous SiO₂/largely crystalline HfO₂ with an oxide layer of 75% Zr and 25% Gd", "family": "dipole layers between amorphous silica and largely crystalline hafnia", "design": {"dopant": "Gd", "codopant": "Zr", "share": 75}, "added_cations_1e14_per_cm2": {"Gd": 1.81, "Zr": 5.44}, "method": "Learned potentials made this structure. NEP89 quenched the two films, and PET-MAD relaxed them, and then, with every mass set to 25 u, melted the middle of the stack at 5000 K, held it at 3200 K for 4.5 ps, cooled it to 1400 K in 9 ps and then to 100 K, and relaxed it. r²SCAN in VASP at 420 eV (PAW, Γ point, dipole correction) then relaxed it for up to 12 steps, towards 0.12 eV/Å. Atoms tagged 0 stayed where the potentials put them, and those tagged 2 moved as one body. A threshold shift is the vacuum step of a blank, which is the same stack with a layer of HfO₂, less this stack's. The learned potential is poor for open 4f shells, so it melted Y in place of Gd, and only the DFT relaxation tells the two apart. There Gd is trivalent, with its 4f electrons held in the core, so their levels are left out of the gap. Our DFT code has no PAW file of Eu, Gd or Yb with 4f in the core, so VASP calculated these cells. The undoped ones are our DFT code's.", "check_against_measurements": "This method missed its check: for six elements, differences between mean shifts were 0.32 V off, where 0.25 was allowed and predicting no change gives 0.44. That supports a large change's direction, and not its size. The other quantities are unchecked. Measured with Gd alone, in other stacks: about −0.35 V from a cap of unknown dose, though +0.11 V without the gate's silicon overlayer (Caraveo-Frescas et al., Applied Physics Letters, 2012). No measured shift was compared for Zr.", "limits": "There is no silicon channel, gate metal or fixed charge, and the layer was put at the interface by hand. The potentials have no explicit long-range electrostatics. PET-MAD's energies favour large dipoles more than r²SCAN's do, so it probably exaggerates differences between layers. The slab's free faces can set its gap. The melt's height is fixed by an assumed volume for each oxide, which the added thickness mostly repeats.", "note": "This is one small glass. Its step scatters from glass to glass by 0.6 to 1.2 V, depending on the layer, so only the mean of many is a prediction. A state's shares are of its weight inside VASP's PAW spheres, and another division would give other shares.", "zero_of_the_shifts": "The blank only adds HfO₂ to HfO₂, which should shift nothing, yet its vacuum step lies 0.26 ± 0.05 V from that of the stack with no layer, for an unknown cause. So the zero of these shifts is unsure by about that much, and those from the blank were mostly more negative than the measured ones. This layer's mean shift is negative from the blank and positive from the stack with no layer, so the calculation doesn't show which way it moves a threshold.", "threshold_shift_of_all_cells_V": {"mean": -0.094, "standard_error": 0.072, "cells": 128, "mean_from_the_stack_with_no_layer": 0.171}, "r2SCAN": {"vacuum_step_hafnia_less_silica_eV": 1.254, "slab_gap_eV": 2.862, "highest_filled_state_shares": {"O": 0.94, "Si": 0.0, "Hf": 0.06, "Zr": 0.0, "Gd": 0.0}, "lowest_empty_state_shares": {"O": 0.54, "Si": 0.32, "Hf": 0.0, "Zr": 0.07, "Gd": 0.06}, "threshold_shift_V": -2.205, "largest_force_left_eV_per_angstrom": 0.116, "dopants": {"Gd": {"effective_coordination_number": 4.78, "oxygen_bond_angstrom": 2.243, "share_of_its_oxygens_on_Si": 0.36, "share_of_its_oxygens_on_Hf": 0.45}, "Zr": {"effective_coordination_number": 4.99, "oxygen_bond_angstrom": 2.068, "share_of_its_oxygens_on_Si": 0.3, "share_of_its_oxygens_on_Hf": 0.52}}, "Si_O_Si_bridges": 44, "oxygens_on_one_Si": 8, "O_O_bonds": 0}, "structure_from_the_learned_potentials": {"cell_angstrom": [10.5, 10.5, 29.0], "elements": "O O O O Si O O Si O O O Si O O Si O O Si O O O O O O O O O O Si O Si O Si O O Si O Si O O O O Si O Si O O Si O O Si Si Si O O Si O O O O O Si Si O Si Si O Si Si Si O O O O O O O O O O Hf Hf Hf Hf Hf O Hf O O Hf Hf O O O O O O O O Hf O O O Hf Hf O Hf O O Hf Hf O Hf O O Hf O O O O O O Hf O O Hf Hf Hf O O Hf Hf Hf O Hf O O O O O O O O O Zr Zr O O Gd Zr Zr Zr O O O Zr O O O Gd O O O O O O O", "tags": "01000010101100001000110010110110011101110110101010101000111111100011011021212121222121112212122222112212122111122221211112211211211122221111122111111111111111111111111", "positions_angstrom": [[1.927, 1.31, 7.576], [8.251, 2.209, 10.579], [3.949, 4.829, 5.805], [0.362, 1.265, 5.455], [1.901, 1.433, 5.943], [4.692, 8.739, 5.321], [0.171, 8.978, 13.296], [2.369, 4.428, 5.935], [0.246, 1.448, 12.611], [0.579, 6.617, 7.379], [9.81, 5.988, 11.728], [9.432, 8.296, 14.063], [9.398, 4.539, 7.156], [5.057, 4.369, 8.006], [8.849, 8.543, 6.001], [2.846, 0.21, 5.429], [9.422, 8.728, 15.592], [0.757, 1.27, 8.693], [10.086, 7.746, 5.28], [2.122, 8.178, 5.8], [9.457, 6.624, 14.157], [7.83, 8.242, 10.318], [7.41, 8.107, 5.368], [7.438, 3.297, 8.381], [3.305, 4.201, 10.017], [5.612, 6.641, 6.615], [3.219, 9.256, 11.318], [1.788, 6.176, 10.925], [5.364, 5.053, 6.575], [7.482, 2.527, 13.761], [2.54, 4.798, 11.317], [6.166, 9.104, 7.439], [8.04, 3.655, 6.904], [1.578, 3.592, 11.922], [0.013, 5.041, 9.457], [9.077, 8.483, 9.211], [9.86, 1.13, 7.888], [2.937, 0.007, 10.245], [4.424, 0.045, 9.5], [0.514, 2.246, 9.948], [2.357, 2.89, 5.382], [5.024, 3.222, 13.19], [7.471, 8.96, 11.757], [6.804, 4.389, 6.094], [1.179, 2.064, 11.457], [1.598, 4.3, 7.391], [5.52, 2.675, 10.015], [5.981, 8.136, 6.131], [5.639, 5.138, 10.643], [1.528, 5.65, 5.18], [6.988, 2.288, 9.491], [9.491, 1.085, 6.301], [4.888, 4.186, 9.623], [8.904, 10.156, 5.849], [3.611, 9.394, 7.627], [0.962, 7.053, 5.862], [8.05, 8.376, 13.116], [10.33, 7.644, 9.764], [9.41, 10.037, 9.641], [1.513, 10.429, 9.448], [4.978, 8.074, 9.668], [8.377, 0.593, 10.278], [4.624, 8.402, 11.252], [8.875, 8.168, 7.575], [4.966, 9.235, 8.518], [0.256, 5.11, 7.894], [4.764, 7.193, 12.256], [9.039, 5.458, 13.021], [3.306, 9.262, 6.028], [0.234, 6.27, 10.491], [7.095, 0.666, 9.221], [8.444, 2.309, 6.081], [2.631, 6.434, 23.758], [0.94, 9.414, 17.687], [2.627, 1.185, 23.76], [4.829, 0.057, 17.677], [6.128, 8.874, 23.816], [7.871, 3.648, 19.026], [4.376, 1.224, 21.806], [6.142, 8.559, 15.905], [9.629, 5.063, 22.286], [4.379, 2.478, 23.39], [0.88, 7.726, 23.388], [9.716, 3.323, 18.26], [7.878, 7.727, 23.388], [9.787, 4.904, 20.156], [0.773, 6.012, 19.254], [4.43, 7.656, 18.065], [7.878, 1.227, 21.805], [0.879, 2.476, 23.389], [0.883, 9.18, 19.675], [2.629, 8.875, 23.82], [2.233, 7.646, 19.291], [0.88, 3.948, 22.0], [0.875, 1.226, 21.804], [2.629, 3.626, 23.818], [9.628, 6.431, 23.758], [7.876, 6.477, 21.803], [4.282, 4.977, 18.079], [2.609, 8.083, 17.085], [6.127, 6.434, 23.758], [9.629, 3.622, 23.811], [2.598, 5.291, 20.136], [2.631, 10.313, 22.291], [9.714, 10.404, 16.837], [6.128, 1.185, 23.76], [6.129, 5.063, 22.287], [7.897, 10.019, 17.792], [1.376, 6.471, 17.128], [8.038, 5.858, 19.31], [4.409, 0.592, 19.533], [7.878, 9.2, 22.0], [6.129, 10.314, 22.29], [9.629, 8.871, 23.811], [6.129, 3.625, 23.815], [7.837, 9.356, 19.661], [4.377, 6.475, 21.801], [7.994, 0.028, 11.755], [10.027, 7.599, 19.525], [2.61, 10.31, 20.098], [5.988, 5.256, 20.087], [4.378, 3.948, 22.001], [4.378, 7.725, 23.388], [6.363, 2.499, 16.94], [6.142, 10.281, 20.174], [7.879, 2.478, 23.389], [6.341, 10.484, 16.388], [5.933, 3.718, 18.513], [4.379, 9.198, 22.001], [0.333, 0.849, 15.315], [2.722, 4.77, 16.781], [4.197, 6.355, 19.658], [9.63, 10.313, 22.288], [0.883, 9.199, 22.002], [2.629, 5.063, 22.288], [7.878, 3.95, 21.999], [7.141, 7.623, 19.279], [9.644, 10.111, 20.177], [3.973, 3.453, 15.711], [1.149, 4.134, 18.011], [3.574, 6.51, 15.961], [9.629, 1.181, 23.761], [0.878, 6.474, 21.804], [9.371, 3.354, 16.216], [5.571, 6.755, 16.471], [2.978, 3.3, 13.955], [3.388, 5.011, 12.66], [6.781, 5.558, 17.549], [10.24, 5.357, 15.836], [6.022, 3.224, 15.161], [5.526, 5.389, 12.681], [1.526, 10.32, 14.131], [2.784, 1.374, 13.794], [4.682, 2.471, 19.325], [9.453, 5.589, 17.838], [9.341, 2.2, 14.514], [5.869, 9.384, 11.816], [8.28, 0.776, 15.571], [5.886, 5.284, 14.836], [5.978, 1.269, 12.753], [2.654, 1.333, 11.172], [10.006, 1.432, 18.092], [9.658, 4.18, 13.758], [2.452, 9.18, 15.407], [7.503, 5.422, 12.66], [1.618, 4.319, 15.107], [5.6, 0.971, 14.76]]}, "structure_after_r2SCAN": {"cell_angstrom": [10.5, 10.5, 29.0], "elements": "O O O O Si O O Si O O O Si O O Si O O Si O O O O O O O O O O Si O Si O Si O O Si O Si O O O O Si O Si O O Si O O Si Si Si O O Si O O O O O Si Si O Si Si O Si Si Si O O O O O O O O O O Hf Hf Hf Hf Hf O Hf O O Hf Hf O O O O O O O O Hf O O O Hf Hf O Hf O O Hf Hf O Hf O O Hf O O O O O O Hf O O Hf Hf Hf O O Hf Hf Hf O Hf O O O O O O O O O Zr Zr O O Gd Zr Zr Zr O O O Zr O O O Gd O O O O O O O", "tags": "01000010101100001000110010110110011101110110101010101000111111100011011021212121222121112212122222112212122111122221211112211211211122221111122111111111111111111111111", "positions_angstrom": [[1.927, 1.31, 7.576], [8.231, 2.155, 10.57], [3.949, 4.829, 5.805], [0.362, 1.265, 5.455], [1.901, 1.433, 5.943], [4.692, 8.739, 5.321], [0.298, 8.792, 13.194], [2.369, 4.428, 5.935], [0.281, 1.391, 12.556], [0.579, 6.617, 7.379], [9.838, 5.97, 11.691], [9.553, 8.143, 13.994], [9.398, 4.539, 7.156], [5.057, 4.369, 8.006], [8.849, 8.543, 6.001], [2.846, 0.21, 5.429], [9.599, 8.553, 15.522], [0.757, 1.27, 8.693], [10.086, 7.746, 5.28], [2.122, 8.178, 5.8], [9.504, 6.481, 14.099], [7.887, 8.168, 10.275], [7.41, 8.107, 5.368], [7.438, 3.297, 8.381], [3.309, 4.189, 9.999], [5.612, 6.641, 6.615], [3.269, 9.272, 11.315], [1.844, 6.164, 10.945], [5.364, 5.053, 6.575], [7.587, 2.371, 13.7], [2.57, 4.764, 11.329], [6.166, 9.104, 7.439], [8.04, 3.655, 6.904], [1.572, 3.576, 11.885], [0.057, 5.045, 9.454], [9.131, 8.454, 9.205], [9.86, 1.13, 7.888], [2.96, 0.014, 10.237], [4.449, 0.044, 9.483], [0.491, 2.248, 9.927], [2.357, 2.89, 5.382], [5.132, 3.128, 13.108], [7.536, 8.856, 11.732], [6.804, 4.389, 6.094], [1.184, 2.059, 11.422], [1.598, 4.3, 7.391], [5.5, 2.633, 9.954], [5.981, 8.136, 6.131], [5.673, 5.097, 10.623], [1.528, 5.65, 5.18], [6.981, 2.263, 9.471], [9.491, 1.085, 6.301], [4.893, 4.162, 9.62], [8.904, 10.156, 5.849], [3.611, 9.394, 7.627], [0.962, 7.053, 5.862], [8.155, 8.304, 13.078], [10.409, 7.642, 9.741], [9.434, 10.017, 9.602], [1.527, 10.422, 9.44], [4.952, 8.05, 9.637], [8.376, 0.544, 10.242], [4.633, 8.331, 11.244], [8.875, 8.168, 7.575], [4.966, 9.235, 8.518], [0.256, 5.11, 7.894], [4.712, 7.102, 12.221], [9.08, 5.338, 12.955], [3.306, 9.262, 6.028], [0.295, 6.272, 10.495], [7.103, 0.639, 9.166], [8.444, 2.309, 6.081], [2.822, 5.987, 23.581], [1.086, 9.125, 17.565], [2.818, 0.738, 23.584], [5.007, -0.183, 17.552], [6.319, 8.427, 23.639], [8.04, 3.361, 18.87], [4.566, 0.777, 21.629], [6.331, 8.363, 15.811], [9.82, 4.616, 22.109], [4.57, 2.03, 23.214], [1.071, 7.279, 23.211], [9.913, 3.081, 18.17], [8.068, 7.28, 23.211], [9.983, 4.521, 20.002], [0.962, 5.702, 19.19], [4.61, 7.41, 17.984], [8.069, 0.78, 21.629], [1.07, 2.029, 23.212], [1.067, 8.86, 19.544], [2.82, 8.428, 23.643], [2.431, 7.318, 19.184], [1.071, 3.501, 21.823], [1.066, 0.778, 21.627], [2.82, 3.179, 23.641], [9.818, 5.984, 23.581], [8.067, 6.029, 21.626], [4.46, 4.716, 17.943], [2.789, 7.822, 16.995], [6.318, 5.986, 23.581], [9.82, 3.175, 23.634], [2.787, 4.937, 19.985], [2.822, 9.866, 22.114], [9.899, 10.209, 16.76], [6.319, 0.737, 23.584], [6.319, 4.616, 22.11], [8.071, 9.832, 17.677], [1.556, 6.223, 17.037], [8.203, 5.544, 19.212], [4.591, 0.286, 19.43], [8.069, 8.753, 21.823], [6.32, 9.866, 22.114], [9.82, 8.424, 23.635], [6.32, 3.178, 23.638], [8.013, 9.062, 19.503], [4.567, 6.027, 21.624], [8.024, -0.063, 11.702], [10.249, 7.266, 19.459], [2.817, 9.932, 19.934], [6.17, 4.949, 19.936], [4.569, 3.5, 21.824], [4.569, 7.278, 23.211], [6.514, 2.252, 16.823], [6.288, 9.884, 20.014], [8.07, 2.03, 23.212], [6.518, 10.289, 16.295], [6.095, 3.439, 18.42], [4.57, 8.751, 21.825], [0.497, 0.63, 15.222], [2.882, 4.551, 16.684], [4.337, 6.053, 19.54], [9.821, 9.866, 22.112], [1.073, 8.752, 21.825], [2.82, 4.615, 22.111], [8.069, 3.502, 21.822], [7.388, 7.324, 19.035], [9.828, 9.764, 20.002], [4.109, 3.229, 15.61], [1.332, 3.888, 17.872], [3.746, 6.299, 15.883], [9.82, 0.734, 23.584], [1.069, 6.027, 21.627], [9.572, 3.13, 16.117], [5.772, 6.556, 16.433], [3.101, 3.093, 13.88], [3.449, 4.886, 12.657], [6.955, 5.245, 17.398], [10.387, 5.186, 15.753], [6.171, 3.054, 15.096], [5.571, 5.31, 12.696], [1.697, 10.081, 14.072], [2.925, 1.154, 13.662], [4.882, 2.166, 19.213], [9.627, 5.321, 17.764], [9.48, 2.01, 14.429], [5.932, 9.245, 11.78], [8.45, 0.572, 15.46], [5.996, 5.134, 14.753], [6.03, 1.144, 12.684], [2.675, 1.382, 11.082], [10.245, 1.201, 18.004], [9.701, 4.039, 13.639], [2.622, 8.934, 15.312], [7.547, 5.354, 12.569], [1.763, 4.099, 15.012], [5.722, 0.806, 14.694]]}, "run_times": ["melt and quench of 2 cells with the learned potential PET-MAD, 64 runs (167 atoms): 2,199 to 8,080 s each on 4 vCPUs (AMD EPYC, Intel Xeon).", "r²SCAN relaxation in VASP, 128 runs (167 atoms): 835 to 5,429 s each on 16 vCPUs (AMD EPYC, Intel Xeon).", "HSE06 single point in VASP, 4 runs (167 atoms): 1,705 to 3,071 s each on 16 vCPUs (AMD EPYC, Intel Xeon)."]}